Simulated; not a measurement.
{"case": "P in place of Ge or Si at the interface of Si₀.₅Ge₀.₅ on Ge(001)", "method": "The results below are calculated by density functional theory, and not measured. Each follows the name of its functional. The learned potential PET-MAD relaxed 227 starting structures. From its lowest and displacements of the best, r²SCAN in our DFT code (PAW, 500 eV, Gaussian smearing of 0.1 eV) relaxed 23 to 0.02 eV/Å on a shifted 3×3 k-mesh, and gave the listed sites' values on 7×7. The cell keeps the clean superlattice's size. HSE06, also in our DFT code, ran on the whole cell at r²SCAN's structures. Its value is its difference from r²SCAN on 3×3, added to r²SCAN's. Taking that on 2×2 instead moves the energies and shifts that are given by up to 0.01 eV. Band edges are the bulk crystal's in the same functional, placed in the cell by the potential at its atoms. For the lower density, only each region's lowest site, and any undistorted rival of a distorted one, were relaxed again by r²SCAN in a wider cell, with spin where they had it and values on 4×4. The meshes leave a change of under about 0.03 eV between the densities unresolved. A site has spin only where a moment is given. Nothing has spin–orbit coupling.", "check_against_measurements": "Eight partition energies, of B, P and As between Si or Ge and SiGe and of Be and Zn at junctions on GaAs and InP, were compared with values worked out from measured concentrations, after scaling to the measured alloy where that differed. r²SCAN had the preferred side right in all eight and missed them by 0.05 eV (root mean square), and HSE06 by 0.07 eV, against 0.12 eV for guessing no preference. Arsenic was tested only against Ge, and the values on Si are means over two ordered alloys, of which that with 25% Ge gave P no preference. No measurement tested the segregation energies to the interface itself, the shifts, the offsets, any interstitial, any other dopant or host, or any other sort of junction.", "numerical_checks": "In 13 cases at such junctions, r²SCAN single points in VASP came within 0.02 eV of our DFT code's for one segregation energy each and any shift, and a finer k-mesh moved those by up to 0.02 eV. A longer search found no lower site for that energy. In eight more, with Li, Na, Cu, Br, Tl, Pb, Sc and Cd, r²SCAN in VASP came within 0.03 eV.", "limits": "This is one ordered interface at 0 K, with one dopant atom in each cell. It has no steps, dislocations, vacancies, clusters or second phases, which can dominate a real sample, and nothing tests whether so much of the dopant would dissolve.", "interface": "Calculated figures here are r²SCAN's, unless another method is named. The cell is a coherent (001) superlattice of 28 Å of Ge and 27 Å of Si₀.₅Ge₀.₅, in the diamond structure, at r²SCAN's lattice constant of Ge (a = 5.676 Å). The Si₀.₅Ge₀.₅ is stretched by 2.3% in the plane. The Si₀.₅Ge₀.₅ is an ordered stand-in for the random alloy, in which every atom has two Ge and two Si neighbours. In r²SCAN the clean cell has a gap of only 0.28 eV on a k-mesh through Γ, so a small shift of the bands can move charge between the layers. The atoms and the period were relaxed in r²SCAN from the ideal lattice's sites. No intermixed or stepped interface was tried, and there are no dislocations.", "definitions": "The segregation energy is that of the cell with P on the lowest site found at the interface, less that with it on the lowest found in one side's interior, both in place of Ge or Si. It is negative where the dopant prefers the interface, which reaches from about 3.7 Å under the boundary to 2.7 Å over it. The boundary is the height at which Ge, below, meets Si₀.₅Ge₀.₅. The energies in sites count from that lowest site at the interface. Every cell is neutral and has one dopant, so in an interior too the dopants form a sheet. Its carriers can pass to the other side, 1 to 2 nm away, so that reference isn't a bulk crystal's at a set Fermi level. The shift is the rise that the dopant gives to the bands of Si₀.₅Ge₀.₅ against those of Ge, from the electrostatic potential at each side's deep atoms, followed along its slope to the boundary. Only one of the cell's two interfaces is doped. An offset is the edge of Si₀.₅Ge₀.₅ less that of Ge. P was also tried as an interstitial, with DFT only where the potential put that near the lowest. Sites that replace different atoms are compared at the chemical potentials that the crystals Ge and SiGe set.", "warnings": ["The alloy is one ordered arrangement. In r²SCAN two such alloys on Si departed from a steady trend with Ge by about 0.1 eV in the conduction offset and 0.06 eV in donors' energies, so smaller values needn't have a random alloy's sign."], "dopant_density_in_1e14_per_cm2": 1.55, "segregation_energy_eV": {"from the interior of Ge": {"r2SCAN": -0.22, "HSE06": -0.21}, "from the interior of Si₀.₅Ge₀.₅": {"r2SCAN": 0.06, "HSE06": 0.06}}, "band_offset_shift_eV": {"r2SCAN": null, "HSE06": null}, "lowest_site_at_the_interface": {"relaxed_in": "r2SCAN", "place": "the second atomic layer of Si₀.₅Ge₀.₅", "sort": "in place of Ge", "height_over_the_boundary_A": 2.1, "neighbours": "2 Si at 2.35 to 2.36 Å and 2 Ge at 2.46 to 2.47 Å", "replaces_atom": 85}, "partition_energy_eV": {"inside Si₀.₅Ge₀.₅ less inside Ge": {"r2SCAN": -0.28, "HSE06": -0.27}}, "band_offsets_eV": {"r2SCAN": {"clean": {"valence": -0.09, "conduction": -0.13}}, "HSE06": {"clean": {"valence": -0.11, "conduction": -0.23}}}, "at_a_lower_density_in_r2SCAN": {"dopant_density_in_1e14_per_cm2": 0.78, "segregation_energy_eV": {"from the interior of Ge": -0.15, "from the interior of Si₀.₅Ge₀.₅": 0.08}, "band_offset_shift_eV": null, "neighbours_at_the_interface": "2 Si at 2.36 Å and 2 Ge at 2.45 Å"}, "sites": [{"relaxed_in": "r2SCAN", "place": "the interior of Ge", "sort": "in place of Ge", "height_over_the_boundary_A": -14.9, "neighbours": "4 Ge at 2.45 Å", "replaces_atom": 37, "counts_as_the_interface": false, "energy_eV": {"r2SCAN": 0.22, "HSE06": 0.21}}, {"relaxed_in": "r2SCAN", "place": "the sixth atomic layer of Ge", "sort": "in place of Ge", "height_over_the_boundary_A": -7.8, "neighbours": "4 Ge at 2.45 Å", "replaces_atom": 57, "counts_as_the_interface": false, "energy_eV": {"r2SCAN": 0.22}}, {"relaxed_in": "r2SCAN", "place": "the third atomic layer of Ge", "sort": "in place of Ge", "height_over_the_boundary_A": -3.5, "neighbours": "4 Ge at 2.44 to 2.45 Å", "replaces_atom": 69, "counts_as_the_interface": true, "energy_eV": {"r2SCAN": 0.2}, "band_offset_shift_eV": {"r2SCAN": null}}, {"relaxed_in": "r2SCAN", "place": "the first atomic layer of Ge", "sort": "in place of Ge", "height_over_the_boundary_A": -0.7, "neighbours": "1 Si at 2.36 Å and 3 Ge at 2.44 to 2.46 Å", "replaces_atom": 79, "counts_as_the_interface": true, "energy_eV": {"r2SCAN": 0.11}, "band_offset_shift_eV": {"r2SCAN": null}}, {"relaxed_in": "r2SCAN", "place": "the first atomic layer of Si₀.₅Ge₀.₅", "sort": "in place of Ge", "height_over_the_boundary_A": 0.7, "neighbours": "1 Si at 2.36 Å and 3 Ge at 2.44 to 2.47 Å", "replaces_atom": 81, "counts_as_the_interface": true, "energy_eV": {"r2SCAN": 0.08}, "band_offset_shift_eV": {"r2SCAN": null}}, {"relaxed_in": "r2SCAN", "place": "the second atomic layer of Si₀.₅Ge₀.₅", "sort": "in place of Ge", "height_over_the_boundary_A": 2.1, "neighbours": "2 Si at 2.35 to 2.36 Å and 2 Ge at 2.46 to 2.47 Å", "replaces_atom": 85, "counts_as_the_interface": true, "energy_eV": {"r2SCAN": 0.0, "HSE06": 0.0}, "band_offset_shift_eV": {"r2SCAN": null, "HSE06": null}}, {"relaxed_in": "r2SCAN", "place": "the second atomic layer of Si₀.₅Ge₀.₅", "sort": "in place of Si", "height_over_the_boundary_A": 2.1, "neighbours": "2 Si at 2.34 to 2.35 Å and 2 Ge at 2.46 to 2.47 Å", "replaces_atom": 87, "counts_as_the_interface": true, "energy_eV": {"r2SCAN": 0.07, "HSE06": 0.07}, "band_offset_shift_eV": {"r2SCAN": null, "HSE06": null}}, {"relaxed_in": "r2SCAN", "place": "the interior of Si₀.₅Ge₀.₅", "sort": "in place of Si", "height_over_the_boundary_A": 13.0, "neighbours": "2 Si at 2.35 Å and 2 Ge at 2.46 Å", "replaces_atom": 119, "counts_as_the_interface": false, "energy_eV": {"r2SCAN": 0.03}}, {"relaxed_in": "r2SCAN", "place": "the interior of Si₀.₅Ge₀.₅", "sort": "in place of Ge", "height_over_the_boundary_A": 13.0, "neighbours": "2 Si at 2.36 Å and 2 Ge at 2.46 Å", "replaces_atom": 117, "counts_as_the_interface": false, "energy_eV": {"r2SCAN": -0.06, "HSE06": -0.06}}], "change_in_an_electrons_potential_energy": {"about": "In r²SCAN, with the dopant on that lowest site: the median over the other atoms in slices of 4 Å, against the deep atoms of Ge.", "height_over_the_boundary_A": [-26, -22, -18, -13, -10, -6, -2, 2, 6, 10, 14, 18, 23, 26], "eV": [0.08, 0.05, 0.02, 0.0, -0.03, -0.06, -0.11, -0.07, 0.01, 0.09, 0.13, 0.14, 0.12, 0.1]}, "why_null": ["For r²SCAN's shift, HSE06's shift, the lower density's shift and a shift in sites: the doped cell has a partly filled band or bent bands, so that the shift depends on where it's read."], "structures": {"about": "Cartesian positions in Å, both relaxed in r²SCAN. The doped one has the lowest site at the interface, and began from PET-MAD's relaxed structure. Atoms count from 1.", "cell": [[8.0271, 0.0, 0.0], [0.0, 8.0271, 0.0], [0.0, 0.0, 55.6562]], "boundary_z": 28.35, "clean": ["Ge 0.008 -0.032 0.708", "Ge 4.022 3.981 0.708", "Ge 4.005 0.029 0.694", "Ge -0.008 4.042 0.694", "Ge 2.010 0.008 2.128", "Ge 6.024 4.022 2.128", "Ge 6.017 -0.009 2.113", "Ge 2.004 4.005 2.113", "Ge 1.998 2.010 3.546", "Ge 6.011 6.024 3.546", "Ge 2.015 6.017 3.530", "Ge 6.029 2.003 3.531", "Ge 4.017 2.008 4.949", "Ge 0.003 6.022 4.949", "Ge 4.010 6.019 4.964", "Ge -0.004 2.006 4.964", "Ge 0.001 -0.003 6.376", "Ge 4.015 4.010 6.376", "Ge 4.012 0.004 6.374", "Ge -0.001 4.017 6.374", "Ge 2.007 0.002 7.794", "Ge 6.021 4.015 7.794", "Ge 6.020 -0.001 7.792", "Ge 2.006 4.013 7.792", "Ge 2.006 2.008 9.213", "Ge 6.019 6.021 9.213", "Ge 2.008 6.020 9.210", "Ge 6.022 2.007 9.210", "Ge 4.015 2.008 10.629", "Ge 0.001 6.021 10.629", "Ge 4.013 6.021 10.631", "Ge 0.000 2.008 10.631", "Ge 0.000 0.001 12.048", "Ge 4.014 4.014 12.048", "Ge 4.014 0.002 12.049", "Ge 0.001 4.015 12.049", "Ge 2.007 0.002 13.467", "Ge 6.021 4.015 13.467", "Ge 6.021 0.001 13.467", "Ge 2.008 4.015 13.467", "Ge 2.007 2.008 14.886", "Ge 6.021 6.022 14.885", "Ge 2.008 6.022 14.885", "Ge 6.021 2.008 14.885", "Ge 4.014 2.008 16.304", "Ge 0.001 6.021 16.304", "Ge 4.014 6.022 16.304", "Ge 0.001 2.009 16.304", "Ge 0.000 0.002 17.721", "Ge 4.014 4.016 17.721", "Ge 4.015 0.002 17.723", "Ge 0.001 4.015 17.724", "Ge 2.006 0.002 19.140", "Ge 6.019 4.015 19.140", "Ge 6.023 0.002 19.142", "Ge 2.009 4.016 19.142", "Ge 2.008 2.008 20.558", "Ge 6.022 6.021 20.558", "Ge 2.007 6.023 20.560", "Ge 6.021 2.010 20.560", "Ge 4.013 2.005 21.979", "Ge 0.000 6.018 21.978", "Ge 4.016 6.025 21.976", "Ge 0.002 2.012 21.976", "Ge -0.003 0.003 23.388", "Ge 4.011 4.016 23.388", "Ge 4.018 0.000 23.404", "Ge 0.004 4.013 23.403", "Ge 1.999 -0.002 24.807", "Ge 6.013 4.011 24.807", "Ge 6.030 0.005 24.822", "Ge 2.016 4.018 24.821", "Ge 2.011 2.000 26.224", "Ge 6.025 6.013 26.224", "Ge 2.005 6.030 26.239", "Ge 6.018 2.016 26.239", "Ge 4.007 1.978 27.658", "Ge -0.007 5.991 27.659", "Ge 4.023 6.053 27.644", "Ge 0.010 2.039 27.644", "Ge -0.031 0.010 29.034", "Ge 3.982 4.023 29.034", "Si 4.040 -0.006 29.048", "Si 0.026 4.007 29.048", "Ge 2.024 -0.031 30.397", "Ge 6.037 3.982 30.397", "Si 6.000 0.026 30.411", "Si 1.986 4.040 30.411", "Ge 2.036 2.024 31.762", "Ge 6.049 6.037 31.763", "Si 1.978 6.001 31.776", "Si 5.992 1.987 31.776", "Si 4.031 1.984 33.140", "Si 0.017 5.998 33.140", "Ge 3.994 6.042 33.127", "Ge -0.020 2.029 33.127", "Ge -0.025 -0.020 34.498", "Ge 3.989 3.993 34.498", "Si 4.034 0.017 34.499", "Si 0.020 4.031 34.499", "Ge 2.027 -0.025 35.862", "Ge 6.040 3.989 35.862", "Si 5.998 0.020 35.864", "Si 1.985 4.033 35.864", "Ge 2.028 2.027 37.227", "Ge 6.042 6.040 37.227", "Si 1.984 5.998 37.229", "Si 5.997 1.986 37.229", "Si 4.032 1.985 38.594", "Si 0.019 5.999 38.593", "Ge 3.991 6.041 38.592", "Ge -0.023 2.028 38.591", "Ge -0.024 -0.022 39.957", "Ge 3.990 3.991 39.958", "Si 4.032 0.019 39.957", "Si 0.019 4.033 39.957", "Ge 2.026 -0.023 41.322", "Ge 6.041 3.991 41.322", "Si 5.998 0.020 41.322", "Si 1.984 4.034 41.322", "Ge 2.027 2.028 42.687", "Ge 6.040 6.042 42.687", "Si 1.984 5.999 42.687", "Si 5.998 1.985 42.686", "Si 4.032 1.986 44.051", "Si 0.019 5.999 44.052", "Ge 3.990 6.041 44.051", "Ge -0.024 2.028 44.051", "Ge -0.023 -0.023 45.417", "Ge 3.990 3.991 45.417", "Si 4.032 0.020 45.415", "Si 0.018 4.034 45.415", "Ge 2.028 -0.022 46.781", "Ge 6.041 3.992 46.782", "Si 5.997 0.020 46.780", "Si 1.983 4.034 46.780", "Ge 2.026 2.029 48.146", "Ge 6.039 6.043 48.146", "Si 1.984 5.998 48.144", "Si 5.998 1.985 48.144", "Si 4.033 1.988 49.509", "Si 0.019 6.002 49.509", "Ge 3.988 6.038 49.511", "Ge -0.025 2.025 49.510", "Ge -0.021 -0.023 50.881", "Ge 3.993 3.990 50.882", "Si 4.030 0.021 50.868", "Si 0.016 4.034 50.868", "Ge 2.034 -0.018 52.246", "Ge 6.048 3.996 52.246", "Si 5.991 0.019 52.233", "Si 1.977 4.032 52.233", "Ge 2.022 2.038 53.612", "Ge 6.037 6.051 53.611", "Si 1.986 5.993 53.598", "Si 5.999 1.980 53.598", "Si 4.039 2.013 54.960", "Si 0.026 6.026 54.961", "Ge 3.981 6.011 54.974", "Ge -0.033 1.997 54.974"], "doped": ["Ge 0.019 -0.058 0.724", "Ge 4.033 3.955 0.724", "Ge 4.016 0.003 0.710", "Ge 0.002 4.016 0.710", "Ge 2.021 -0.019 2.147", "Ge 6.034 3.995 2.147", "Ge 6.028 -0.036 2.132", "Ge 2.014 3.978 2.132", "Ge 2.007 1.983 3.567", "Ge 6.021 5.997 3.567", "Ge 2.025 5.990 3.552", "Ge 6.038 1.976 3.552", "Ge 4.026 1.981 4.973", "Ge 0.013 5.994 4.973", "Ge 4.019 5.992 4.989", "Ge 0.006 1.978 4.989", "Ge 0.010 -0.031 6.404", "Ge 4.023 3.982 6.403", "Ge 4.021 -0.024 6.401", "Ge 0.007 3.990 6.401", "Ge 2.016 -0.026 7.825", "Ge 6.029 3.987 7.825", "Ge 6.028 -0.029 7.823", "Ge 2.015 3.985 7.823", "Ge 2.013 1.980 9.247", "Ge 6.027 5.993 9.246", "Ge 2.016 5.992 9.244", "Ge 6.029 1.979 9.244", "Ge 4.022 1.980 10.666", "Ge 0.008 5.993 10.666", "Ge 4.021 5.993 10.668", "Ge 0.007 1.980 10.668", "Ge 0.007 -0.028 12.088", "Ge 4.021 3.986 12.089", "Ge 4.020 -0.027 12.088", "Ge 0.006 3.987 12.089", "Ge 2.013 -0.027 13.510", "Ge 6.027 3.987 13.511", "Ge 6.027 -0.027 13.510", "Ge 2.014 3.986 13.510", "Ge 2.013 1.979 14.932", "Ge 6.026 5.994 14.932", "Ge 2.013 5.994 14.931", "Ge 6.026 1.979 14.933", "Ge 4.019 1.979 16.354", "Ge 0.007 5.993 16.353", "Ge 4.019 5.995 16.354", "Ge 0.007 1.980 16.354", "Ge 0.006 -0.027 17.775", "Ge 4.018 3.987 17.773", "Ge 4.018 -0.027 17.779", "Ge 0.007 3.987 17.775", "Ge 2.010 -0.027 19.201", "Ge 6.025 3.987 19.193", "Ge 6.028 -0.026 19.197", "Ge 2.013 3.988 19.198", "Ge 2.011 1.983 20.621", "Ge 6.026 5.991 20.615", "Ge 2.010 5.992 20.624", "Ge 6.026 1.983 20.616", "Ge 4.021 1.980 22.039", "Ge -0.001 5.986 22.044", "Ge 4.024 5.994 22.039", "Ge 0.002 1.989 22.041", "Ge -0.002 -0.024 23.447", "Ge 4.026 3.988 23.458", "Ge 4.025 -0.026 23.461", "Ge -0.003 3.985 23.482", "Ge 2.004 -0.028 24.859", "Ge 6.013 3.983 24.912", "Ge 6.033 -0.022 24.885", "Ge 2.023 3.990 24.878", "Ge 2.017 1.970 26.277", "Ge 6.026 6.013 26.316", "Ge 2.012 6.005 26.288", "Ge 6.020 1.961 26.336", "Ge 3.989 1.938 27.740", "Ge 0.019 5.963 27.720", "Ge 4.005 6.034 27.720", "Ge 0.034 2.008 27.715", "Ge -0.014 -0.025 29.107", "Ge 3.991 3.996 29.083", "Si 4.021 -0.038 29.145", "Si 0.033 3.983 29.097", "P 2.058 -0.074 30.439", "Ge 6.048 3.959 30.437", "Si 5.994 0.007 30.470", "Si 1.993 4.031 30.431", "Ge 2.058 1.998 31.776", "Ge 6.063 6.017 31.793", "Si 2.000 6.004 31.764", "Si 6.002 1.965 31.803", "Si 4.050 1.941 33.152", "Si 0.046 5.995 33.133", "Ge 4.000 6.041 33.130", "Ge -0.007 1.989 33.131", "Ge -0.009 -0.046 34.511", "Ge 3.978 3.971 34.477", "Si 4.048 -0.006 34.516", "Si 0.065 4.013 34.470", "Ge 2.042 -0.047 35.874", "Ge 6.060 3.968 35.824", "Si 6.013 -0.003 35.870", "Si 1.998 4.013 35.862", "Ge 2.042 2.010 37.228", "Ge 6.060 6.010 37.217", "Si 1.997 5.973 37.230", "Si 6.013 1.971 37.213", "Si 4.052 1.966 38.585", "Si 0.031 5.973 38.591", "Ge 4.009 6.015 38.586", "Ge -0.013 2.009 38.586", "Ge -0.012 -0.045 39.951", "Ge 4.006 3.968 39.955", "Si 4.052 -0.002 39.948", "Si 0.033 4.010 39.956", "Ge 2.043 -0.045 41.314", "Ge 6.055 3.968 41.322", "Si 6.012 -0.003 41.319", "Si 1.999 4.010 41.320", "Ge 2.042 2.004 42.684", "Ge 6.055 6.019 42.686", "Si 1.999 5.977 42.683", "Si 6.012 1.961 42.686", "Si 4.046 1.962 44.052", "Si 0.034 5.976 44.050", "Ge 4.003 6.018 44.051", "Ge -0.009 2.004 44.051", "Ge -0.009 -0.046 45.418", "Ge 4.004 3.967 45.418", "Si 4.046 -0.004 45.417", "Si 0.033 4.010 45.416", "Ge 2.041 -0.046 46.785", "Ge 6.055 3.968 46.784", "Si 6.011 -0.004 46.783", "Si 1.997 4.009 46.783", "Ge 2.039 2.005 48.151", "Ge 6.053 6.018 48.151", "Si 1.997 5.974 48.149", "Si 6.011 1.961 48.149", "Si 4.046 1.963 49.515", "Si 0.032 5.977 49.516", "Ge 4.002 6.014 49.517", "Ge -0.012 2.001 49.517", "Ge -0.008 -0.048 50.889", "Ge 4.005 3.965 50.889", "Si 4.042 -0.004 50.876", "Si 0.029 4.010 50.876", "Ge 2.047 -0.044 52.256", "Ge 6.060 3.970 52.256", "Si 6.003 -0.007 52.243", "Si 1.989 4.007 52.243", "Ge 2.035 2.012 53.623", "Ge 6.048 6.025 53.623", "Si 1.997 5.967 53.610", "Si 6.011 1.954 53.610", "Si 4.051 1.987 54.974", "Si 0.037 6.001 54.974", "Ge 3.993 5.984 54.988", "Ge -0.021 1.971 54.988"]}, "run_times": ["r²SCAN relaxation in our DFT code, 24 runs (160 atoms): 175 to 566 s each on 16 vCPUs (AMD EPYC).", "search of the dopant's sites with the learned potential PET-MAD (160 atoms): 354 s on 16 vCPUs (Intel Xeon).", "r²SCAN single point in our DFT code, 16 runs (2 to 160 atoms): 6 to 390 s each on 16 vCPUs (AMD EPYC).", "run in our DFT code that needed a larger machine, 5 runs (160 atoms): 370 to 449 s each on 16 vCPUs (AMD EPYC).", "r²SCAN single point in our DFT code, 9 runs (160 to 320 atoms): 155 to 485 s each on 60 vCPUs (AMD EPYC, Intel Xeon).", "r²SCAN single point in our DFT code, 10 runs (160 atoms): 219 to 299 s each on 32 vCPUs (AMD EPYC).", "HSE06 single point in our DFT code, 5 runs (160 atoms): 225 to 730 s each on 60 vCPUs (AMD EPYC, Intel Xeon).", "HSE06 single point in our DFT code, 5 runs (160 atoms): 143 to 164 s each on 32 vCPUs (AMD EPYC).", "HSE06 single point in our DFT code, 2 runs (2 to 8 atoms): 15 to 19 s each on 16 vCPUs (AMD EPYC).", "r²SCAN relaxation in our DFT code, 4 runs (320 atoms): 155 to 403 s each on 32 vCPUs (AMD EPYC).", "r²SCAN band edges of a bulk crystal in our DFT code, 4 runs (2 to 8 atoms): 4 to 16 s each on 16 vCPUs (AMD EPYC).", "HSE06 band edges of a bulk crystal in our DFT code, 2 runs (2 to 8 atoms): 6 to 23 s each on 16 vCPUs (AMD EPYC)."]}